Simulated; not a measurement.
{"formula": "CaAlB3O7", "space_group": "Cmme", "property": "surface energy and band edges", "of": {"face": "(0 1 0)", "terminations": ["BO, with 2 O at 0.72 Å beneath it as cut", "CaO, with BO at 1.36 Å beneath it as cut"]}, "method": {"name": "r²SCAN on a slab, with HSE06 for the band edges that are marked so", "program": "dft", "known_error": "In our tests on ten faces, ionisation energies were on average 0.4 eV off in HSE06 and 0.8 in r²SCAN, and up to 1.1 and 1.7 too low (MgO), and seven faces' affinities 0.3 and 0.4 eV off on average, and up to 0.9 and 1.2; the surface energy is untested."}, "notes": ["The band edges are the crystal's own, and leave out the face's states in the gap, which either side may hold.", "The cut breaks 23.0 Ca–O (2.59 to 2.62 Å) and 5.8 B–O (1.44 Å) bonds per nm², for the two new faces together.", "The slab's two sides differ, so its energy and stress are their means, and any pair of numbers is in the order of the terminations.", "The slab is bare and stoichiometric. A learned potential (PET-OMat) chose its cut and starting positions, from which r²SCAN relaxed it, with its middle held. A reconstruction may have been missed.", "The remaining notes are on the crystal's structure and ground state.", "The gap in r²SCAN is typically 20 to 30% too narrow, by our tests."], "structure": {"cell": {"a": 7.958, "b": 11.718, "c": 4.368}, "sites": [["Ca", "4e", 0.25, 0.25, 0], ["Al", "4c", 0, 0, 0], ["B", "4b", 0.25, 0, 0.5], ["B", "8m", 0, 0.1367, 0.4578], ["O", "4g", 0, 0.25, 0.329], ["O", "8m", 0, 0.1313, 0.7762], ["O", "16o", 0.1465, 0.073, 0.3]], "relaxed_in": "r²SCAN", "starting_structure": "a measured one from the Crystallography Open Database", "slab": {"atoms": 72, "thickness_A": 17.6, "surface_cell": {"a": 4.37, "b": 7.96, "gamma": 90.0}}}, "values": {"mean_surface_energy_J_per_m2": 1.32, "ionisation_energy_eV": [8.52, 5.8], "electron_affinity_eV": [2.59, -0.14], "ionisation_energy_hse06_eV": [9.35, 6.54], "electron_affinity_hse06_eV": [2.1, -0.71], "filled_surface_states_above_valence_top_eV": 0.53, "mean_tensile_surface_stress_averaged_over_directions_N_per_m": 0.2, "outer_atoms_move_out_from_slab_middle_A": [{"B": -0.34, "O": -0.01}, {"Ca": -0.3, "O": 0.07}]}, "ground_state": {"method": "r²SCAN", "program": "dft", "energy_above_hull_meV_per_atom": 0, "magnetic_order": "none"}, "notes_on_the_results": {"notes": ["The slab's lowest empty level lies 0.8 eV below the crystal's conduction band. It isn't counted as a state of the face, since it is bound by under 0.7 eV, if at all, and so probably spreads into the vacuum."]}, "run_times": {"this_property": ["The learned potential PET-OMat, first guess at the structure, which DFT may not use (24 atoms): 14 s on 4 vCPUs (AMD EPYC).", "The learned potential PET-OMat, screening and relaxations of candidate slabs, 3 runs (at most 128 atoms): from 2.0 min (1 face) to 13 min (13 faces) on 16 vCPUs (AMD EPYC), summing to 20 min.", "r²SCAN single point, 9 runs (cell with vacuum): from 14 s (96 atoms, 4 k-points) to 68 s (144 atoms, 9 k-points) on 16 vCPUs (AMD EPYC), summing to 5.5 min.", "r²SCAN single point, 5 runs: from 11 s (24 atoms, 81 k-points) to 34 s (48 atoms, 15 k-points, cell with vacuum) on 4 vCPUs (AMD EPYC), summing to 1.7 min.", "r²SCAN relaxation in a fixed cell, 6 runs (cell with vacuum): from 18 s (48 atoms, 12 k-points, 5 steps) to 80 s (144 atoms, 6 k-points, 6 steps) on 16 vCPUs (AMD EPYC), summing to 3.9 min.", "r²SCAN single point with band energies, 3 runs (cell with vacuum): from 62 s (72 atoms, 15 k-points, bands at 26 k-points) to 3.8 min (144 atoms, 9 k-points, bands at 16 k-points) on 16 vCPUs (AMD EPYC), summing to 7.4 min.", "r²SCAN single point with band energies (24 atoms, 45 k-points, bands at 1 k-point): 7 s on 4 vCPUs (AMD EPYC).", "HSE06 single point with band energies (24 atoms, 45 k-points, bands at 2 k-points): 27 s on 16 vCPUs (AMD EPYC).", "HSE06 single point, 3 runs (cell with vacuum): from 4.2 min (48 atoms, 6 k-points) to 57 min (96 atoms, 4 k-points) on 16 vCPUs (AMD EPYC), summing to 76 min.", "Together these used 30 vCPU-hours.", "These runs were for 3 cuts of its faces together."]}}